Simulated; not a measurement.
{"formula": "PrFe4Sb12", "space_group": "Im-3", "property": "electric field gradients and quadrupole couplings", "method": {"name": "r²SCAN", "program": "our DFT code", "known_error": "In our tests on 74 crystals, none a known magnet or with a U, 83 quadrupole couplings lay typically 10% from the measured ones, but small ones can be far off, and in four salts with nearly degenerate d orbitals Fe's Mössbauer splittings were mostly 1.6 to 3 times too large."}, "notes": ["The gradients are for atoms at rest. Vzz is the tensor's principal value of largest size. A coupling is the size of eQVzz/h, for the isotope's tabulated quadrupole moment Q (Stone, IAEA, INDC(NDS)-0833, 2021).", "Spin–orbit coupling is left out, which can move the gradients at and beside Sb. In our tests it moved some heavy elements' by next to nothing, and Bi's in Bi₂Se₃ by over half.", "The gradients are those of the magnetic state, whose order, uneven filling of the orbitals or slight distortion can give a site a gradient or an asymmetry that the structure's symmetry forbids. Where it makes a site's atoms differ, the largest is given. An NQR line leaves out the hyperfine field of that order, which would split it.", "In our tests on five metals of lanthanides with 4f in the core, each relaxed in both codes, our DFT code's and VASP's gradients at atoms other than the lanthanide and Pt differed by up to a quarter, and small ones and their asymmetries by more.", "Any hyperfine field from the 4f moments of Pr is left out.", "The remaining notes are on the crystal's structure and ground state.", "Pr is calculated as trivalent, with its 4f electrons held in the core, so their moment and levels are left out. Its PAW file is pslibrary's, regenerated with an added f projector that was set by agreement with VASP.", "r²SCAN puts the magnetic metals Cr, Fe and Co too low in energy beside many of their compounds, so one that has been made can seem unstable, most of all where that element is among its competing phases.", "The ground state's values with spin–orbit coupling are our DFT code's without it, plus the changes that VASP finds in r²SCAN, since our DFT code can't add it with our PAW files that hold 4f electrons in the core.", "r²SCAN can give a metal moments that are too large, or that the real one lacks, and can choose the wrong order."], "caution": "Some of these results are doubtful; see the notes after them.", "structure": {"cell": {"a": 9.18}, "sites": [["Pr", "2a", 0, 0, 0], ["Fe", "8c", 0.25, 0.25, 0.25], ["Sb", "24g", 0, 0.1608, 0.3358]], "relaxed_in": "r²SCAN", "starting_structure": "a calculated one from the Materials Project"}, "values": {"sites": {"Pr": {"Vzz_1e21_V_per_m2": 0.0}, "Fe": {"Vzz_1e21_V_per_m2": 4.65, "asymmetry": 0.0}, "Sb": {"Vzz_1e21_V_per_m2": -17.6, "asymmetry": 0.45, "Vzz_axis": "along ⟨100⟩", "isotope": "121Sb", "quadrupole_coupling_size_MHz": 230, "highest_NQR_line_MHz": 66.7}}}, "ground_state": {"method": "r²SCAN", "program": "our DFT code", "energy_above_hull_meV_per_atom": 60, "magnetic_order_without_4f_moments": "antiferromagnetic"}, "notes_on_the_results": {"notes": ["By Löwdin's projections, Sb's p orbital along the axis of Vzz holds 1.21 electrons, and the two across it 1.07 each on average. These counts move charge from anions to cations, so they compare only between sites with like neighbours, and to about 0.03 electron. In our tests an imbalance of under 0.2 electron followed the gradient poorly.", "At Fe, a coarser mesh of k-points may change the gradient by up to a quarter, or by 0.04 × 10²¹ V/m² where it is small."]}, "run_times": {"this_property": ["Our DFT code, r²SCAN single point with electric field gradients, 2 runs (34 atoms, spin-polarised): 59 s (128 k-points) and 82 s (5×5×5 k-mesh) on 16 vCPUs (AMD EPYC).", "Our DFT code, r²SCAN single point (34 atoms, 128 k-points, spin-polarised): 96 s on 16 vCPUs (AMD EPYC).", "Together these used 63 vCPU-minutes."]}}